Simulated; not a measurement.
{"formula": "Zr5FeSb2", "space_group": "I4/mcm", "property": "plasma frequency and Fermi velocity", "method": {"name": "r²SCAN", "program": "The DFT code and BoltzTraP2 26.3.1", "known_error": "In our tests on 28 metals, its plasma frequencies missed the measured ones by 13% in the median and were mostly too high, most of all in the magnets Fe and FeSn, at 1.7 and 2.6 times the measured."}, "notes": ["BoltzTraP2 interpolated the bands from 210 irreducible k-points. The sums over the Fermi surface are at 300 K, without spin–orbit coupling. The plasma frequency is Drude's, unscreened. All electrons are taken to have one mean free path λ, which isn't calculated. Correlations that make electrons heavier are left out.", "These are the figures of the magnetic order that is given, and can change much with that order.", "The remaining notes are on the crystal's structure and ground state.", "r²SCAN puts the magnetic metals Cr, Fe and Co too low in energy beside many of their compounds, so one that has been made can seem unstable, most of all where that element is among its competing phases.", "r²SCAN can give a metal moments that are too large, or that the real one lacks, and can choose the wrong order."], "values": {"plasma_frequency_eV": 2.61, "rms_fermi_velocity_1e5_m_per_s": 2.65, "resistivity_times_mean_free_path_1e-16_ohm_m2": 21.6, "lowest_plasma_frequency_eV": 1.9, "highest_plasma_frequency_eV": 3.64, "resistivity_times_mean_free_path_along_best_axis_1e-16_ohm_m2": 12.3, "resistivity_times_mean_free_path_along_worst_axis_1e-16_ohm_m2": 34.8, "spin_polarisation_of_current_percent": -23}, "structure": {"cell": {"a": 11.107, "c": 5.522}, "sites": [["Zr", "4b", 0, 0.5, 0.25], ["Zr", "16k", 0.0747, 0.2076, 0], ["Fe", "4a", 0, 0, 0.25], ["Sb", "8h", 0.1633, 0.6633, 0]], "relaxed_in": "r²SCAN", "starting_structure": "a guess, made by putting other elements into a structure that a learned potential had relaxed, and scaling its cell"}, "ground_state": {"method": "r²SCAN", "program": "dft", "energy_above_hull_meV_per_atom": 25, "magnetic_order": "ferromagnetic"}, "notes_on_the_results": {"notes": ["The plasma frequency is 1.90 eV in the ab plane and 3.64 along c, with a root mean square of 2.61.", "The resistivity times λ is 34.8 × 10⁻¹⁶ Ω m² in the ab plane and 12.3 along c, with a harmonic mean of 21.6.", "The mean plasma frequency is 1.62 eV for the majority spin and 2.05 eV for the minority spin, which add in squares. In these sums the two spins have 0.49 and 0.30 states per eV and atom, with root-mean-square velocities of 2.08 and 3.37 × 10⁵ m/s. With one relaxation time, the current's spin polarisation is 23%, in favour of the minority spin."]}, "run_times": {"this_property": ["r²SCAN single point with band energies, 5 runs (16 atoms, 320 k-points, spin-polarised): from 26 s (bands at 78 k-points) to 1.8 min (bands at 320 k-points) on 16 vCPUs, summing to 4.8 min.", "BoltzTraP2, band interpolation and Boltzmann transport, 3 runs (16 atoms, 18 bands): from 4 s (42 irreducible k-points) to 5 s (210 irreducible k-points) on 4 vCPUs (AMD EPYC), summing to 13 s.", "Together these used 77 vCPU-minutes."]}}